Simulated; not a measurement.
{"formula": "MnGa2S4", "space_group": "I-42m", "property": "magnetic ground state among collinear orders", "method": {"name": "r²SCAN", "program": "dft", "known_error": "On insulators without a U in our tests, it told rightly whether a magnet has a net moment or is an antiferromagnet in 124 of 135, missed measured ordered moments by 0.4 μB on average, and gave an order to 9 of 22 that really have none. Its competing phases and elements may have used any of our builds. Put on one zero, their energies agreed within 0.13 meV per atom in nine of ten, but about one magnetic run in fifty ended in another state."}, "notes": ["The moments are spins alone, and a site's is that within a sphere whose radius is about 0.4 of its atom's shortest bond."], "caution": "Some of these results are doubtful; see the notes after them.", "values": {"magnetic_order": "antiferromagnetic", "kind_of_order_is_decided_in_this_method": true, "net_moment_μB_per_formula_unit": 0.0, "site_moments_μB": {"Mn": [4.18, -4.18]}, "list_of_orders": [{"order": "the ground state's order (spins opposed in all of the Mn–Mn pairs at 5.19 Å and half at 6.71 Å)", "energy_meV_per_magnetic_atom": -8.1}, {"order": "spins opposed in half of the Mn–Mn pairs at 5.19 Å and half at 6.71 Å", "energy_meV_per_magnetic_atom": -7.7}, {"order": "spins opposed in none of the Mn–Mn pairs at 5.19 Å and all at 6.71 Å", "energy_meV_per_magnetic_atom": -7.5}, {"order": "parallel spins", "energy_meV_per_magnetic_atom": 0}]}, "structure": {"cell": {"a": 5.189, "c": 11.246}, "sites": [["Mn", "2a", 0, 0, 0], ["Ga", "4d", 0, 0.5, 0.25], ["S", "8i", 0.2371, 0.2371, 0.3722]], "relaxed_in": "r²SCAN", "starting_structure": "a calculated one from the Alexandria database"}, "ground_state": {"method": "r²SCAN", "program": "dft", "energy_above_hull_meV_per_atom": 11}, "notes_on_the_results": {"notes": ["By their coarse meshes of k-points, the list's energies can be several meV off.", "The crystal lies 11 meV per atom above another structure of this formula, one from the Materials Project in space group I-4.", "Spins are opposed in all of the Mn–Mn pairs at 5.19 Å and in half at 6.71 Å. The spins form alternating (110) layers, 3.7 Å apart.", "This is the lowest state found from four collinear starts. The list's distances and energies, per Mn, are from rougher runs with fewer k-points, on the structure relaxed from parallel spins. With the full k-points, and relaxed only where that promised a gain, this state lies 8.2 meV per Mn below parallel spins. Relaxing this order promised next to no gain, so its structure is the one to which the parallel start relaxed.", "Without a U, the gap in r²SCAN of a compound with moments on an open d shell can be several times too narrow."]}}